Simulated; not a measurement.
{"formula": "YAgZrS4", "space_group": "Imma", "property": "infrared spectrum", "method": {"name": "r²SCAN, from the harmonic vibrations at Γ and the Born charges", "program": "dft", "known_error": "In our tests of r²SCAN on 200 measured infrared and Raman lines of 41 crystals, half of the frequencies were within 1.6% and nine in ten within 7%, soft ones worst, but no intensity was compared with a measurement."}, "notes": ["By symmetry, the optical modes are 5Ag + 2B1g + 4B2g + 4B3g, seen in Raman spectra alone; 8B1u + 6B2u + 6B3u, seen in infrared spectra alone; and 4Au, seen in neither.", "Only a few kinds of bond are examined in naming a mode's motion, so it may also stretch others.", "The lines are at their harmonic, transverse frequencies. Stability away from Γ wasn't calculated. Intensities are areas, averaged over directions and for a mole of the formula as it's written. A relative one has the largest as 100, and is null where symmetry forbids the line. Brackets give the direction of the field that is absorbed. Only the main shares of the kinetic energy are given.", "The remaining notes are on the crystal's structure and ground state.", "r²SCAN puts Cu's and Ag's filled d levels too high, so such a compound's gap is typically 0.6 to 1.1 eV too narrow, and can close."], "structure": {"cell": {"a": 7.612, "b": 7.895, "c": 11.025}, "sites": [["Ag", "4e", 0, 0.25, 0.6283], ["Y", "4a", 0, 0, 0], ["Zr", "4c", 0.25, 0.25, 0.25], ["S", "8h", 0, 0.0256, 0.2485], ["S", "8i", 0.243, 0.25, 0.0181]], "relaxed_in": "r²SCAN", "starting_structure": "a calculated one from the Alexandria database"}, "values": {"infrared_active_lines": 20, "strongest_line_cm-1": 141, "its_intensity_km_per_mol": 1170, "total_intensity_km_per_mol": 4139, "highest_polar_longitudinal_frequency_cm-1": 352, "lines": [{"frequency_cm-1": 52, "symmetry": "Au", "relative_intensity": null, "raman_active": false, "kinetic_energy": "Y 39%, Zr 37%, S 24%"}, {"frequency_cm-1": 59, "symmetry": "B2u (∥ b)", "relative_intensity": 0, "raman_active": false, "kinetic_energy": "Y 62%, S 22%"}, {"frequency_cm-1": 65, "symmetry": "B3u (∥ a)", "relative_intensity": 2, "raman_active": false, "kinetic_energy": "Zr 52%, Y 27%, S 19%"}, {"frequency_cm-1": 71, "symmetry": "B3g", "relative_intensity": null, "raman_active": true, "kinetic_energy": "Ag 98%"}, {"frequency_cm-1": 71, "symmetry": "B2u (∥ b)", "relative_intensity": 0, "raman_active": false, "kinetic_energy": "Ag 61%, Y 19%, S 16%"}, {"frequency_cm-1": 75, "symmetry": "B3u (∥ a)", "relative_intensity": 2, "raman_active": false, "kinetic_energy": "Ag 58%, Zr 35%"}, {"frequency_cm-1": 76, "symmetry": "B1u (∥ c)", "relative_intensity": 0, "raman_active": false, "kinetic_energy": "Ag 63%, Y 15%"}, {"frequency_cm-1": 76, "symmetry": "B2g", "relative_intensity": null, "raman_active": true, "kinetic_energy": "Ag 98%"}, {"frequency_cm-1": 76, "symmetry": "Ag", "relative_intensity": null, "raman_active": true, "kinetic_energy": "Ag 98%"}, {"frequency_cm-1": 100, "symmetry": "Au", "relative_intensity": null, "raman_active": false, "kinetic_energy": "Zr 58%, Y 32%"}, {"frequency_cm-1": 113, "symmetry": "B1u (∥ c)", "relative_intensity": 1, "raman_active": false, "kinetic_energy": "Y 56%, Zr 35%"}, {"frequency_cm-1": 141, "symmetry": "B3u (∥ a)", "relative_intensity": 100, "raman_active": false, "kinetic_energy": "S 50%, Zr 43%", "motion": "stretches Zr–S"}, {"frequency_cm-1": 166, "symmetry": "B2u (∥ b)", "relative_intensity": 12, "raman_active": false, "kinetic_energy": "Y 52%, S 22%, Zr 17%"}, {"frequency_cm-1": 168, "symmetry": "B1u (∥ c)", "relative_intensity": 29, "raman_active": false, "kinetic_energy": "Y 35%, Zr 35%, S 21%"}, {"frequency_cm-1": 187, "symmetry": "B3u (∥ a)", "relative_intensity": 18, "raman_active": false, "kinetic_energy": "S 45%, Zr 29%, Y 20%"}, {"frequency_cm-1": 201, "symmetry": "B1u (∥ c)", "relative_intensity": 66, "raman_active": false, "kinetic_energy": "S 67%, Zr 18%"}, {"frequency_cm-1": 204, "symmetry": "Au", "relative_intensity": null, "raman_active": false, "kinetic_energy": "S 77%, Y 19%", "motion": "stretches Zr–S"}, {"frequency_cm-1": 207, "symmetry": "B3u (∥ a)", "relative_intensity": 6, "raman_active": false, "kinetic_energy": "S 78%, Y 15%", "motion": "stretches Zr–S"}, {"frequency_cm-1": 207, "symmetry": "B2u (∥ b)", "relative_intensity": 40, "raman_active": false, "kinetic_energy": "S 71%, Zr 19%"}, {"frequency_cm-1": 208, "symmetry": "B3g", "relative_intensity": null, "raman_active": true, "kinetic_energy": "S 100%"}, {"frequency_cm-1": 215, "symmetry": "B1g", "relative_intensity": null, "raman_active": true, "kinetic_energy": "S 100%"}, {"frequency_cm-1": 218, "symmetry": "B2g", "relative_intensity": null, "raman_active": true, "kinetic_energy": "S 100%", "motion": "stretches Zr–S"}, {"frequency_cm-1": 221, "symmetry": "B2u (∥ b)", "relative_intensity": 18, "raman_active": false, "kinetic_energy": "S 73%, Y 27%"}, {"frequency_cm-1": 224, "symmetry": "Ag", "relative_intensity": null, "raman_active": true, "kinetic_energy": "S 100%"}, {"frequency_cm-1": 227, "symmetry": "B1g", "relative_intensity": null, "raman_active": true, "kinetic_energy": "S 100%", "motion": "stretches Zr–S"}, {"frequency_cm-1": 230, "symmetry": "B1u (∥ c)", "relative_intensity": 0, "raman_active": false, "kinetic_energy": "Zr 48%, Y 33%, S 20%"}, {"frequency_cm-1": 248, "symmetry": "Au", "relative_intensity": null, "raman_active": false, "kinetic_energy": "S 89%"}, {"frequency_cm-1": 250, "symmetry": "B1u (∥ c)", "relative_intensity": 3, "raman_active": false, "kinetic_energy": "S 92%"}, {"frequency_cm-1": 257, "symmetry": "B3g", "relative_intensity": null, "raman_active": true, "kinetic_energy": "S 99%"}, {"frequency_cm-1": 265, "symmetry": "B2g", "relative_intensity": null, "raman_active": true, "kinetic_energy": "S 99%", "motion": "stretches Ag–S"}, {"frequency_cm-1": 271, "symmetry": "Ag", "relative_intensity": null, "raman_active": true, "kinetic_energy": "S 99%", "motion": "stretches Zr–S and Ag–S"}, {"frequency_cm-1": 291, "symmetry": "B3g", "relative_intensity": null, "raman_active": true, "kinetic_energy": "S 99%", "motion": "stretches Ag–S"}, {"frequency_cm-1": 300, "symmetry": "B2u (∥ b)", "relative_intensity": 21, "raman_active": false, "kinetic_energy": "S 66%, Zr 25%", "motion": "stretches Zr–S and Ag–S"}, {"frequency_cm-1": 302, "symmetry": "Ag", "relative_intensity": null, "raman_active": true, "kinetic_energy": "S 99%"}, {"frequency_cm-1": 303, "symmetry": "B1u (∥ c)", "relative_intensity": 17, "raman_active": false, "kinetic_energy": "S 69%, Zr 19%", "motion": "stretches Zr–S and Ag–S"}, {"frequency_cm-1": 306, "symmetry": "B3u (∥ a)", "relative_intensity": 12, "raman_active": false, "kinetic_energy": "S 71%, Y 16%", "motion": "stretches Ag–S and Zr–S"}, {"frequency_cm-1": 320, "symmetry": "B2g", "relative_intensity": null, "raman_active": true, "kinetic_energy": "S 99%", "motion": "stretches Zr–S"}, {"frequency_cm-1": 335, "symmetry": "B1u (∥ c)", "relative_intensity": 4, "raman_active": false, "kinetic_energy": "S 80%", "motion": "stretches Ag–S and Zr–S"}, {"frequency_cm-1": 342, "symmetry": "Ag", "relative_intensity": null, "raman_active": true, "kinetic_energy": "S 100%", "motion": "stretches Ag–S and Zr–S"}]}, "ground_state": {"method": "r²SCAN", "program": "dft", "energy_above_hull_meV_per_atom": 0, "magnetic_order": "none"}, "notes_on_the_results": {"notes": ["The Born charges, as means over directions and each element's atoms, are 1.15 for Ag, 3.72 for Y, 5.44 for Zr and −2.58 for S. A line's dipole needn't follow from the mean Born charges, since their principal values run from 2.15 to 5.76 for Y, from 3.85 to 7.10 for Zr and from −3.46 to −1.88 for S."]}, "run_times": {"this_property": ["r²SCAN DFPT Γ-point phonons, permittivity and Born charges with their ground state (14 atoms, 72 k-points, 6×6×6 k-mesh for the density and further k-points of its own for the field's response): 3.2 min on 16 vCPUs (Intel Xeon)."]}}